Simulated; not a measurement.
{"formula": "Hf5S8", "space_group": "C2/m", "property": "relaxed structure and formation energy", "method": {"name": "r²SCAN", "program": "dft", "known_error": "On compounds other than oxides and halides in our tests, it missed measured formation enthalpies by 0.06 eV per atom and volumes by 1.6% on average. Its competing phases and elements may have used one too. Put on one zero, their energies agreed within 0.13 meV per atom in nine of ten, but about one magnetic run in fifty ended in another state."}, "notes": ["A learned potential took the relaxation's first steps, and DFT finished it. No distortion of lower symmetry was looked for, except any that an order of spins or orbitals brings, so the crystal may be unstable against one.", "The values with spin–orbit coupling rest on a further run, with no atom moved. All the others leave it out.", "The hull is built from a list of measured and predicted phases of these elements, in the same method. Most of those were relaxed by a learned potential and then loosely by DFT, which in a few left the potential's cell as it was.", "In our tests the cohesive energies of 22 transition metals missed by 0.4 eV per atom on average, and a compound carries its elements' errors in proportion.", "The states at the Fermi level are averaged over about 0.1 eV.", "A label such as Hf1 counts that element's sites, in the structure's order.", "The formation energy is relative to hcp Hf and orthorhombic S₈."], "values": {"formation_energy_eV_per_atom": -1.747, "energy_above_hull_meV_per_atom": 29, "cohesive_energy_eV_per_atom": 6.01, "band_gap_eV": 0.0, "states_at_fermi_level_per_eV_per_atom": 0.31, "unenhanced_sommerfeld_coefficient_mJ_per_K2_per_mol_of_atoms": 0.73, "density_g_per_cm3": 7.04, "volume_Å3_per_atom": 20.86, "magnetic_order": "none", "formation_energy_with_spin_orbit_eV_per_atom": -1.744, "band_gap_with_spin_orbit_eV": 0.0, "states_at_fermi_level_with_spin_orbit_per_eV_per_atom": 0.31, "dimensions_of_bonding": 3, "is_polar": false, "nearest_neighbours_Å": {"Hf–S": 2.51}, "neighbours": {"Hf1": "6 S (4 at 2.56 and 2 at 2.57 Å) and 2 Hf at 3.09 Å [HfS₆ octahedron]", "Hf2": "6 S (2 at 2.51, 2 at 2.58 and 2 at 2.59 Å) [HfS₆ octahedron, angles 87 to 93°]", "Hf3": "6 S at 2.52 to 2.61 Å and 1 Hf at 3.09 Å [HfS₆ octahedron]", "S1": "4 Hf (1 at 2.57, 2 at 2.59 and 1 at 2.61 Å)", "S2": "3 Hf (2 at 2.51 and 1 at 2.52 Å)", "S3": "4 Hf (1 at 2.56, 2 at 2.58 and 1 at 2.59 Å)"}, "lowest_mixture_of_other_formulas": [{"formula": "Hf2S3", "space_group": "Cc", "share_of_atoms": 0.769, "formation_energy_eV_per_atom": -1.762, "structure_is_by_analogy": true}, {"formula": "HfS2", "space_group": "P-3m1", "share_of_atoms": 0.231, "formation_energy_eV_per_atom": -1.804, "structure_is_from": "the Materials Project"}], "energy_above_that_mixture_meV_per_atom": 25}, "structure": {"cell": {"a": 12.107, "b": 7.203, "c": 8.622, "beta": 133.84}, "sites": [["Hf", "2a", 0, 0, 0], ["Hf", "4h", 0, 0.2611, 0.5], ["Hf", "4i", 0.2586, 0, 0.0077], ["S", "4i", 0.0353, 0, 0.3305], ["S", "4i", 0.4574, 0, 0.6657], ["S", "8j", 0.2084, 0.2478, 0.1707]], "relaxed_in": "r²SCAN", "before_relaxation": {"source": "a guess, made by putting other elements into another crystal's structure, and relaxing or resizing it with learned potentials", "space_group": "C2/m", "cell": {"a": 12.171, "b": 7.212, "c": 8.66, "beta": 134.02}, "sites": [["Hf", "2a", 0, 0, 0], ["Hf", "4h", 0, 0.2592, 0.5], ["Hf", "4i", 0.2579, 0, 0.0062], ["S", "4i", 0.0344, 0, 0.33], ["S", "4i", 0.4584, 0, 0.6642], ["S", "8j", 0.209, 0.2473, 0.1703]]}}, "notes_on_the_results": {"notes": ["Through its 6 S, Hf1 shares faces with 2 Hf, and corners with 12 Hf (Hf–S–Hf 130 to 132°). Through its 6 S, Hf2 shares edges with 6 Hf, and corners with 4 Hf (Hf–S–Hf 131 to 132°). Through its 6 S, Hf3 shares a face with 1 Hf, edges with 6 Hf, and corners with 2 Hf (Hf–S–Hf 130°).", "The crystal lies 29 meV per atom above another structure of this formula, one built by analogy with a form of InHf₄S₈, in space group R-3m. That structure has a formation energy of −1.776 eV per atom and 20.4 Å³ per atom, and is listed with 13 atoms in its primitive cell. On its own mesh of k-points, that structure's gap is zero in r²SCAN.", "The relaxed crystal is itself among the listed phases, one built by analogy with a form of Ti₅S₈.", "No lower state came from starting with parallel spins."]}, "run_times": {"relaxation_and_ground_state": ["The learned potential PET-MAD, first guess at the structure, which DFT may not use (13 atoms): 14 s on 4 vCPUs (Intel Xeon).", "r²SCAN single point, 2 runs (13 atoms): 17 s (5×5×5 k-mesh, light settings) and 18 s (32 k-points, spin-polarised) on 4 vCPUs (AMD EPYC).", "r²SCAN single point, 3 runs (13 atoms): from 15 s (7×7×7 k-mesh) to 18 s (5×5×5 k-mesh, spin-polarised, light settings) on 16 vCPUs (AMD EPYC), summing to 49 s.", "r²SCAN relaxation (13 atoms, 144 k-points, 5 steps): 19 s on 16 vCPUs (AMD EPYC).", "r²SCAN single point with band energies (13 atoms, 180 k-points, bands at 216 k-points): 25 s on 16 vCPUs (AMD EPYC).", "r²SCAN single point with density of states (13 atoms, 4×4×4 k-mesh, 8×8×8 k-mesh for the density of states): 14 s on 16 vCPUs (AMD EPYC).", "r²SCAN+SOC single point with density of states (13 atoms, 4×4×4 k-mesh, 8×8×8 k-mesh for the density of states): 51 s on 16 vCPUs (AMD EPYC).", "Together these used 45 vCPU-minutes."]}}